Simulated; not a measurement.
{"guest": "Zn", "face": "NbSi₂(10-12)", "about": "Zn in place of Nb, from the face inwards. That bears on whether it gathers at the face of a growing film of NbSi2, or is buried in it. The face was cut from the crystal with a = 4.81, c = 6.61 Å, with Si outermost.", "method": "Plane-wave PAW DFT in VASP 6.6.1, with its usual datasets at 450 eV. rev-vdW-DF2 made the structures, from the proposals of the learned potential PET-MAD. RPBE, BEEF-vdW and r²SCAN+rVV10 are single points on those, with all lengths scaled to each one's own lattice. The face is an ideal one, in a small cell with no other defect, and energies are electronic unless they say otherwise. The slab is Nb24Si52, 10.2 Å thick with its lowest 24 atoms held, in a cell of 1.02 nm² by 23.9 Å. Its k-mesh is 2×2 shifted for structures and 4×3 shifted for energies, which are extrapolated from a Gaussian smearing of 0.2 eV, and have a dipole correction. The slab's runs have no spin, and each state was tested for a magnet from one start in rev-vdW-DF2. As the clean slab relaxed, an atom moved by 0.39 Å from the ideal cut. Against rev-vdW-DF2's, lengths are +0.5% in RPBE, +0.0% in BEEF-vdW, -0.4% in r²SCAN+rVV10. The guest is counted from solid Zn, and the atom that it replaces from solid Nb, which needn't be in equilibrium with this compound.", "search": "One Nb atom was replaced in each of 4 of its planes. At each site, PET-MAD relaxed 32 starts up to 1.5 Å off the site, and DFT the lowest one or two that stayed within 2.4 Å of it and left the other atoms on theirs. Any structure in which whole planes of the film had slid was set aside, even if lower, since these values are for the unfaulted film. The guest may be lower between the atoms, on top of the face, or where a neighbour has filled the site, none of which is sought here, and nor is any barrier.", "known_errors": ["Our check against measurements, mostly quoted ones, had only lone atoms in pure metals, with no halogen and only two on a lattice site. It added the interstitials' zero-point energies. For the deepest H's energy against the enthalpy of solution in the bulk, in 14 cases (H), rev-vdW-DF2 was off by a mean 0.11 eV (24% of their mean size), and by 21% in the changes between them, which met our mark. The first figure is 42% in RPBE, 52% in BEEF-vdW and 23% in r²SCAN+rVV10. For the face's state against the deepest, beside the enthalpy of segregation, in 15 cases (C, S, Si and H), rev-vdW-DF2 was off by a mean 0.29 eV (23% of their mean size), and by 56% in the changes between them, which missed our mark. The first figure is 25% in RPBE, 25% in BEEF-vdW and 30% in r²SCAN+rVV10. Those on a lattice site were off by 0.70 eV (50%) and 0.75 eV (79%), against measurements that we had marked beforehand as weak.", "In random samples, the differences between a case's states and tops moved by a mean 0.01 eV (1% of their mean size) and at most 0.10 eV, in 174 cases, with two more k-points each way in rev-vdW-DF2. Lone atoms' formation energies then moved by a mean 0.01 eV (1% of their mean size) and at most 0.14 eV, in 171 cases. The Bader charges' grid wasn't tested.", "Our DFT code, a second code with its own datasets, differed on the energies between states and tops by a mean 0.02 eV (1% of their mean size) and at most 0.14 eV, in 122 cases, and in r²SCAN+rVV10 by a mean 0.02 eV (1% of their mean size) and at most 0.15 eV, in 122 cases. It didn't repeat the formation energies.", "On lattice sites, a larger slab moved those differences in rev-vdW-DF2 by a mean 0.11 eV (13% of their mean size) and at most 0.53 eV, in 18 cases, and the formation energies by a mean 0.09 eV (5% of their mean size) and at most 0.59 eV, in 20 cases.", "Between the atoms, a larger slab moved those differences in rev-vdW-DF2 by a mean 0.08 eV (4% of their mean size) and at most 0.37 eV, in 9 cases, and the formation energies by a mean 0.05 eV (4% of their mean size) and at most 0.20 eV, in 9 cases.", "With three times the starts, on the same potential, 1 of 119 states and 1 of 15 tops were new or over 0.05 eV lower."], "sites": [{"site_under_the_outermost_atoms_Å": 0.7, "the_guest_lies": "in the site", "formation_energy_eV": {"rev-vdW-DF2": 1.66, "RPBE": 1.65, "BEEF-vdW": 1.61, "r²SCAN+rVV10": 1.85, "range": "0.24 eV, 14% of their mean size", "signs": "agree"}, "energy_over_that_at_4.1_Å_eV": {"rev-vdW-DF2": -1.95, "RPBE": -1.92, "BEEF-vdW": -2.09, "r²SCAN+rVV10": -2.07, "range": "0.17 eV, 8% of their mean size", "signs": "agree"}, "in_rev-vdW-DF2": {"move_off_the_site_Å": 0.34, "height_over_the_clean_face's_outermost_atoms_Å": -0.46, "nearest_neighbours_Å": {"Si": [2.62, 2.65, 2.74, 2.76, 2.83, 2.97, 3.0, 3.14], "Nb": [3.1]}, "bader_charge_e": 0.24, "largest_move_of_a_film_atom_Å": 0.9, "it_and_its_neighbours_Å": "Zn 0.00 0.00 -0.46; Si 2.46 -0.78 -0.03; Si 1.27 -1.74 -2.00; Si -1.09 -0.67 -2.88; Si -2.51 -1.03 0.09; Si -2.34 1.20 -1.49; Si 1.19 2.72 -0.33; Si -0.08 2.29 -2.39; Nb -1.11 -2.79 -1.19; Si 2.66 1.26 -1.55"}}, {"site_under_the_outermost_atoms_Å": 1.2, "the_guest_lies": "in the site", "formation_energy_eV": {"rev-vdW-DF2": 1.75, "RPBE": 1.8, "BEEF-vdW": 1.78, "r²SCAN+rVV10": 2.09, "range": "0.34 eV, 18% of their mean size", "signs": "agree"}, "energy_over_that_at_4.1_Å_eV": {"rev-vdW-DF2": -1.87, "RPBE": -1.77, "BEEF-vdW": -1.91, "r²SCAN+rVV10": -1.83, "range": "0.14 eV, 8% of their mean size", "signs": "agree"}, "in_rev-vdW-DF2": {"move_off_the_site_Å": 0.61, "height_over_the_clean_face's_outermost_atoms_Å": -0.63, "nearest_neighbours_Å": {"Si": [2.69, 2.76, 2.81, 2.86, 2.9, 2.97, 3.09, 3.27], "Nb": [3.17, 3.21]}, "bader_charge_e": 0.22, "largest_move_of_a_film_atom_Å": 0.59, "it_and_its_neighbours_Å": "Zn 0.00 0.00 -0.63; Si -2.50 -0.97 -0.39; Si 2.21 1.07 -1.90; Si -1.40 2.33 0.10; Si 0.91 -0.78 -3.23; Si -1.38 -1.82 -2.43; Si 2.62 -1.32 -0.21; Si -2.59 1.07 -1.93; Nb 0.98 3.01 -0.74; Nb 0.96 -2.93 -1.52; Si -0.25 2.32 -2.91"}}, {"site_under_the_outermost_atoms_Å": 3.3, "the_guest_lies": "in the site", "formation_energy_eV": {"rev-vdW-DF2": 3.13, "RPBE": 3.11, "BEEF-vdW": 3.21, "r²SCAN+rVV10": 3.39, "range": "0.28 eV, 9% of their mean size", "signs": "agree"}, "energy_over_that_at_4.1_Å_eV": {"rev-vdW-DF2": -0.48, "RPBE": -0.46, "BEEF-vdW": -0.48, "r²SCAN+rVV10": -0.53, "range": "0.07 eV, 14% of their mean size", "signs": "agree"}, "in_rev-vdW-DF2": {"move_off_the_site_Å": 0.13, "height_over_the_clean_face's_outermost_atoms_Å": -3.4, "nearest_neighbours_Å": {"Si": [2.53, 2.57, 2.58, 2.73, 2.73, 2.73, 2.89, 2.95, 2.96, 2.97]}, "bader_charge_e": 0.19, "largest_move_of_a_film_atom_Å": 0.21, "it_and_its_neighbours_Å": "Zn 0.00 0.00 -3.40; Si -1.15 -0.80 -5.51; Si 1.23 -1.93 -4.58; Si 0.11 0.34 -0.84; Si 0.03 2.21 -5.01; Si -2.36 1.18 -4.12; Si 0.03 2.48 -2.26; Si 2.47 -1.08 -2.37; Si 2.59 1.20 -4.15; Si -2.53 -1.13 -2.37; Si 0.02 -2.12 -1.33"}}, {"site_under_the_outermost_atoms_Å": 4.1, "the_guest_lies": "in the site", "formation_energy_eV": {"rev-vdW-DF2": 3.61, "RPBE": 3.57, "BEEF-vdW": 3.7, "r²SCAN+rVV10": 3.92, "range": "0.35 eV, 9% of their mean size", "signs": "agree"}, "in_rev-vdW-DF2": {"move_off_the_site_Å": 0.07, "height_over_the_clean_face's_outermost_atoms_Å": -4.09, "nearest_neighbours_Å": {"Si": [2.63, 2.65, 2.7, 2.7, 2.76, 2.84, 2.87, 2.87, 2.93, 2.99], "Nb": [3.07]}, "bader_charge_e": 0.24, "largest_move_of_a_film_atom_Å": 0.16, "it_and_its_neighbours_Å": "Zn 0.00 0.00 -4.09; Si -0.07 -2.46 -5.02; Si 1.11 2.06 -2.84; Si -1.24 0.92 -1.88; Si 0.01 -0.29 -6.78; Si 2.34 1.14 -5.02; Si -0.02 2.21 -5.87; Si 2.50 -1.12 -3.22; Si -2.53 -1.09 -3.27; Si -0.01 -2.24 -2.21; Si -2.58 1.19 -5.02; Nb 1.13 -0.16 -1.25"}}], "run_times": ["rev-vdW-DF2 single points on a crystal at several volumes in VASP, 3 runs (1 to 9 atoms): 382 to 774 s each on 16 vCPUs (AMD EPYC).", "RPBE single points on a crystal at several volumes in VASP, 3 runs (1 to 9 atoms): 25 to 153 s each on 16 vCPUs (AMD EPYC, Intel Xeon).", "BEEF-vdW single points on a crystal at several volumes in VASP, 3 runs (1 to 9 atoms): 263 to 795 s each on 16 vCPUs (AMD EPYC, Intel Xeon).", "r²SCAN+rVV10 single points on a crystal at several volumes in VASP, 3 runs (1 to 9 atoms): 96 to 637 s each on 16 vCPUs (AMD EPYC).", "a search with the learned potential PET-MAD, 5 runs (76 atoms): 61 to 118 s each on 16 vCPUs (AMD EPYC, Intel Xeon).", "rev-vdW-DF2 relaxation of a slab in VASP, with the learned potential PET-MAD choosing the steps, 7 runs (76 atoms): 539 to 2,030 s each on 16 vCPUs (AMD EPYC).", "rev-vdW-DF2 single point on a slab in VASP, with Bader's charges by critic2, 5 runs (76 atoms): 550 to 877 s each on 16 vCPUs (AMD EPYC, Intel Xeon).", "RPBE, BEEF-vdW and r²SCAN+rVV10 single points on a slab in VASP, 5 runs (76 atoms): 2,713 to 9,271 s each on 16 vCPUs (AMD EPYC, Intel Xeon).", "rev-vdW-DF2 test for spin in VASP, 5 runs (76 atoms): 877 to 1,421 s each on 16 vCPUs (AMD EPYC, Intel Xeon)."]}